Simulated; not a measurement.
{"formula": "ZnO", "space_group": "P6_3mc", "property": "point defect", "of": {"defect": "B on Zn's site"}, "method": {"name": "r²SCAN supercell at one k-point, searched from several starting structures in PBEsol, corrected for its size, and set against HSE06's band edges, with the energies of the states that are stable or nearly so from a larger supercell of 140 atoms", "program": "VASP 6.6.1, with our DFT code for the band edges and the permittivity, and pydefect 0.10.1 for the correction", "known_error": "This sort of defect wasn't checked systematically, but donors' levels deeper than 0.1 eV were 0.4 eV from measured ones on average, and anion vacancies' 0.6 eV; formation energies were 0.5 eV off for Schottky and Frenkel pairs, nearly all in halides, and a like calculation of neutral oxygen vacancies was 0.8 eV off; those tests had no larger supercell."}, "notes": ["Charges from +1 to −1 were calculated, in a supercell of 72 atoms whose images lie 9.7 Å apart. There, at one mean-value k-point, away from Γ, VASP relaxed eight defect structures with PBEsol, and then, with r²SCAN, the best at each charge that the defect held. A relaxation stops, often at its first step in the second functional, once it is predicted to gain under 4 meV more in the first or 8 meV in the second, and that gain is counted. One that runs out of steps may have up to 50 meV left. The size correction (after Kumagai and Oba) uses a static permittivity of 8.8 to 9.7 by axis.", "A DX centre isn't ruled out, since the search has missed that deep state of charge −1 in other such donors. Only the nearest neighbours are listed, so longer bonds may be left out. HSE06 often makes so wide a gap too narrow, by a few tenths of an eV or, in the widest, by over 2 eV, so levels may lie further from one edge or both than is given, and one just inside the true gap may be missed. The edges' error also passes into the formation energies of charged states, and of those with a shallow or localised carrier.", "The remaining notes are on the crystal's structure and ground state.", "The gap of an oxide of Zn, Cd, In or tetravalent Sn in r²SCAN is often half the real one."], "values": {"host_band_gap_eV": 2.53, "stable_charges": [1, 0], "further_charges_may_be_stable": true, "transition_levels": [{"charges": "+1/0", "above_valence_band_eV": 2.49, "below_conduction_band_eV": 0.03, "kind": "shallow donor"}], "formation_energy_with_fermi_level_at_valence_band_top_eV": {"+1": -1.51, "0": 0.98}, "formation_energy_with_fermi_level_in_mid_gap_eV": -0.25, "growth_for_these_energies": {"favours_the_defect": "most", "chemical_potentials_from_elements_at_0_K_eV": {"B": -1.76, "Zn": 0.0}, "in_equilibrium_with": ["elemental Zn", "solid Zn₄B₆O₁₃ from the Materials Project"]}}, "structure": {"cell": {"a": 3.235, "c": 5.212}, "sites": [["Zn", "2b", "1/3", "2/3", 0], ["O", "2b", "1/3", "2/3", 0.3795]], "relaxed_in": "r²SCAN", "starting_structure": "a measured one from the Crystallography Open Database"}, "ground_state": {"method": "r²SCAN", "program": "our DFT code", "energy_above_hull_meV_per_atom": 0, "magnetic_order": "none"}, "notes_on_the_results": {"notes": ["Aligned by the mean electrostatic potential, HSE06's valence-band top lies 0.92 eV below r²SCAN's, and its conduction-band bottom 0.38 eV above r²SCAN's, whose gap is 1.23 eV with the supercell's settings. Unless it is said below, a deep level stays put while those edges move, so its depth changes by that edge's shift.", "With r²SCAN, VASP also relaxed the states that are stable or nearly so in a larger supercell, of 140 atoms whose images lie 12.4 Å apart, and corrected them likewise. That changed their energies by −0.22 eV at +1. The results include those changes, while the structures and any other state's energy are the first cell's. Counting from the valence-band top, the first cell alone gave (+1/0) shallow, about 0.034 eV from the conduction-band bottom by a hydrogen-like model. A still larger cell might move the formation energy by up to as much again, either way.", "The level (+1/0) is shallow: no deeper state of its electron was found by a search that began in PBEsol, and a hydrogen-like model with a calculated band mass of 0.2 free-electron masses binds it by roughly 0.034 eV.", "At a charge of +1, it has 4 O at 1.54 Å, where Zn had 4 O at 1.97 Å.", "O₂ is taken as no richer than at 1000 K and 1 bar, and all else is at 0 K. With the Fermi level less than 1.51 eV above the valence-band top its energy is below zero, so it would form until it had pushed the Fermi level back."]}, "run_times": {"this_property": ["Our DFT code, r²SCAN single point (4 atoms, 245 k-points): 4 s on 4 vCPUs (Intel Xeon Platinum 8488C).", "Our DFT code, HSE06 single point with band energies (4 atoms, 405 k-points, bands at 1 k-point): 16 s on 16 vCPUs (AMD EPYC).", "Our DFT code, r²SCAN single point with band energies (4 atoms, 486 k-points, bands at 4 k-points): 6 s on 4 vCPUs (Intel Xeon Platinum 8488C).", "Our DFT code, r²SCAN DFPT Γ-point phonons, permittivity and Born charges with their ground state (4 atoms, 600 k-points, 600-point k-mesh for the density and further k-points of its own for the field's response): 44 s on 4 vCPUs (Intel Xeon).", "pydefect, finite-size charge corrections, 8 runs: 2 to 3 s each on 4 vCPUs, summing to 18 s.", "Its runs, timed or not, include those on the perfect crystal, and any on an element, but not those behind its hull of competing phases."]}}